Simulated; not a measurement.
{"formula": "ZnS", "space_group": "P6_3mc", "property": "spin–orbit splittings at the band edges", "method": {"name": "r²SCAN with spin–orbit coupling", "program": "dft", "known_error": "In our tests on 11 semiconductors with no atom heavier than tellurium, r²SCAN's split-off energies were typically 5% under the measured ones (in Carrier and Wei, arXiv:cond-mat/0403409), while its gaps are usually too narrow, and its spin splittings have had only one test against measurement (Sakano et al., arXiv:1205.3005)."}, "notes": ["The bands, and so the gap, were made self-consistent with spin–orbit coupling, with no atom moved.", "The remaining notes are on the crystal's structure and ground state.", "The gap in r²SCAN is typically 20 to 30% too narrow, by our tests."], "values": {"r²SCAN_gap_without_the_coupling_eV": 2.71, "r²SCAN_gap_with_the_coupling_eV": 2.69, "valence_top_at": "Γ", "conduction_bottom_at": "Γ", "valence_spin_splitting_meV": 0, "valence_spin_splitting_coefficient_α_eV_Å": "under 0.05", "conduction_spin_splitting_meV": 0, "conduction_spin_splitting_coefficient_α_eV_Å": "under 0.05"}, "measured": ["Measured on ZnS (zincblende, F-43m): band gap 3.7 eV (300 K).", "Measured on ZnS (phase not stated): band gap 3.54 eV (300 K, direct)."], "structure": {"cell": {"a": 3.811, "c": 49.799}, "sites": [["Zn", "2a", 0, 0, 0], ["Zn", "2a", 0, 0, 0.1252], ["Zn", "2a", 0, 0, 0.3126], ["Zn", "2b", "1/3", "2/3", 0.0626], ["Zn", "2b", "1/3", "2/3", 0.2501], ["Zn", "2b", "1/3", "2/3", 0.4375], ["Zn", "2b", "1/3", "2/3", 0.6876], ["Zn", "2b", "1/3", "2/3", 0.875], ["S", "2a", 0, 0, 0.0469], ["S", "2a", 0, 0, 0.172], ["S", "2a", 0, 0, 0.3594], ["S", "2b", "1/3", "2/3", 0.1095], ["S", "2b", "1/3", "2/3", 0.297], ["S", "2b", "1/3", "2/3", 0.4844], ["S", "2b", "1/3", "2/3", 0.7345], ["S", "2b", "1/3", "2/3", 0.9219]], "relaxed_in": "r²SCAN", "starting_structure": "a measured one from the Crystallography Open Database"}, "ground_state": {"method": "r²SCAN", "program": "dft", "energy_above_hull_meV_per_atom": 0, "magnetic_order": "none"}, "notes_on_the_results": {"notes": ["Without the coupling, the conduction edge at Γ has three levels within 289 meV. With it, the second pair of levels there lies 260 meV higher than the first, and the third 289 meV higher. The closest fit to one threefold level has a split-off energy of under 1 meV. That doesn't count as a value, since unrelated levels can fit so small an energy by chance.", "Without the coupling, the valence edge isn't a threefold level that lies clear of the other bands, so it gets no split-off energy.", "Spins at the valence edge: the band's two branches lie within 1 meV of each other. Near Γ they have no splitting that is linear in k, or one with a coefficient under 0.05 eV Å.", "Spins at the conduction edge: the band's two branches lie within 1 meV of each other. Near Γ they have no splitting that is linear in k, or one with a coefficient under 0.05 eV Å."]}, "run_times": {"this_property": ["r²SCAN+SOC single point with band energies (32 atoms, 36 k-points, with a search for the band edges over many further k-points): 2.2 min on 16 vCPUs (AMD EPYC)."]}}